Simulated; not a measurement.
{"formula": "RuBr3F", "space_group": "P2/c", "property": "orbital make-up of the electronic states", "method": {"name": "r²SCAN+rVV10, with Löwdin's projections of the states", "program": "our DFT code", "known_error": "In our tests on 61 crystals, our DFT code and VASP agreed within 0.05 eV on a centre and 1 point on a share nine times in ten, but another choice of orbitals often changes a share by 10 to 60% of itself, and typically moves a centre by 0.1 eV, or by 0.3 for an early metal's d and 0.7 for a metal's p."}, "notes": ["Our DFT code projects the states on free atoms' orbitals, made orthogonal by Löwdin's method, and our own script averages over energy, so counts and shares are approximate.", "A shell's centre is the mean energy of the middle 80% of its filled states, over all its element's atoms, and its marks are the means around their 10% and 90% points. Its count includes its share of the bonds, so a formally empty shell has one too.", "What a shell has below the lowest energy that is counted, as in the 2s bands of N, O and F, is left out, so its count can be short.", "Energies are from the Fermi level, and states are counted down to −12 eV. A shell may have gaps between its marks, so its centre is a mean and needn't be a level. Weight in a distant band can pull a mark far out, and the centre too.", "Densities of states are of both spins, and are converged to about 5%, except beside narrow peaks and in dips. Those at the Fermi level are averaged over about 0.1 eV, so beside a steep edge they take in its tail.", "The rest of the states lies in shells that aren't named, such as most elements' outer s, or in no orbital, as between the atoms. Most metals' empty p shells aren't projected on, so their neighbours' counts and shares take in part of that weight.", "These states are calculated without spin–orbit coupling, which would split Br 4p.", "The remaining notes are on the crystal's structure and ground state.", "Without a U, r²SCAN+rVV10 can turn an insulating oxide or halide with moments into a metal.", "r²SCAN+rVV10 can give a metal moments that are too large, or that the real one lacks, and can choose the wrong order."], "caution": "The crystal's structure or ground state is in some doubt; see the notes after the results.", "structure": {"cell": {"a": 6.496, "b": 8.301, "c": 10.916, "beta": 94.84}, "sites": [["Ru", "4g", 0.0763, 0.1595, 0.1098], ["Br", "4g", 0.0036, 0.4502, 0.1233], ["Br", "4g", 0.1123, 0.1407, 0.5933], ["Br", "4g", 0.4023, 0.2004, 0.0376], ["F", "4g", 0.1832, 0.135, 0.2919]], "relaxed_in": "r²SCAN+rVV10", "starting_structure": "a calculated one from the Alexandria database"}, "values": {"filled_shells": {"Ru 4d": {"electrons_per_atom": 6.5, "centre_eV": -2.9, "lower_mark_eV": -6.2, "upper_mark_eV": -0.6}, "Br 4p": {"electrons_per_atom": 5.1, "centre_eV": -3.26, "lower_mark_eV": -5.4, "upper_mark_eV": -1.3}, "F 2p": {"electrons_per_atom": 5.6, "centre_eV": -5.47, "lower_mark_eV": -6.8, "upper_mark_eV": -3.0}}, "states_at_the_fermi_level_per_eV_per_atom": 0.35, "mean_states_per_eV_per_atom_in_ranges_from_the_fermi_level": {"−1.5 to 0 eV": 0.6, "−0.3 to 0 eV": 0.33, "0 to 0.3 eV": 0.33, "0 to 1.5 eV": 0.4}, "shares_at_the_fermi_level_percent": {"Ru 4d": 54, "Br 4p": 43, "F 2p": 3, "the rest": 1}, "states_at_the_fermi_level_per_eV_per_atom_of_its_element": {"Ru 4d": 0.94, "Br 4p": 0.25, "F 2p": 0.05}}, "ground_state": {"method": "r²SCAN+rVV10", "program": "our DFT code", "energy_above_hull_meV_per_atom": 117, "magnetic_order": "antiferromagnetic"}, "notes_on_the_results": {"notes": ["Within 1.5 eV of the Fermi level the density of states, per eV and atom and averaged over about 0.1 eV, is highest (1.27) at −1.15 eV. It stays above half of that from −1.28 to −0.98 eV. Within 1.5 eV of the Fermi level it is lowest (0.094) at +0.95 eV.", "The remaining notes are on the crystal's structure and ground state.", "The ground state leaves out spin–orbit coupling, which is strong on Ru, and can change or remove the moments, and with them the order and any gap."]}, "run_times": {"this_property": ["Our DFT code, r²SCAN+rVV10 single point with density of states (20 atoms, 120 k-points, 480-point k-mesh for the density of states, spin-polarised): 7.7 min on 16 vCPUs (Intel Xeon)."]}}